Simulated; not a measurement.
{"formula": "CoPdTeO6", "space_group": "P-31c", "property": "lattice thermal conductivity", "of": {"temperature_K": 600}, "method": {"name": "the phonons' Boltzmann equation with three-phonon, four-phonon and isotope scattering but none by spins, and wave-like tunnelling between branches, on forces from r²SCAN+U", "program": "The DFT code, phono3py 4.13 and FourPhonon 1.3, with our own scripts for the force constants", "known_error": "In our test of r²SCAN near 300 K on 44 crystals that are bonded in three dimensions, it lay typically 13% above single crystals' measured values and 50% above polycrystals', and one in ten was off by a factor of 2. None of those was a metal or a magnet, or held hydrogen."}, "notes": ["The crystal is taken as perfectly ordered, and any mixing of its elements on one kind of site, as in a solid solution, would usually lower the conductivity, and greatly if their masses differ widely.", "The conductivity is a mean over directions, for the perfect lattice as it is at 0 K, whether or not that survives to this temperature.", "The force constants were fitted to the forces in 78 randomly displaced supercells, with Born charges found by perturbation theory with PBEsol+U, on the crystal as relaxed in that, with a U of 3.32 eV on Co.", "The forces are those of the antiferromagnetic state that was calculated, at 0 K. Heat that the spins carry is left out, and so is their scattering of phonons. That scattering would lower the lattice's part, above all where the spins are disordered. In our test at 300 K, MnF₂, MnO and MnTe, and NiO and Fe₂O₃ with a U, came out at 0.7 to 1.4 times their measured conductivities, but Cr₂O₃ at 3.4 times.", "The strongest bonds set the cubic forces' share, which says little of a loosely held atom.", "The carriers' medians are weighted by the heat that each mode carries, and that of the free path needn't be the product of the other two. These medians follow whichever modes still carry the heat, so more scattering can raise them.", "Branches are counted from the lowest at each wavevector.", "The phonons' mesh has 405 wavevectors, and a listed mode's share of the heat is that of all its equivalent wavevectors together. The modes nearest Γ also stand for the longer waves that the mesh misses, so their shares, and those of the lowest frequencies, depend on the mesh.", "Tunnelling between branches is in the conductivity, and is left out of the shares of the heat and of the medians.", "The heat capacity and the diffusivity too are the vibrations' alone.", "Wavevectors q are in the reciprocal axes of the conventional cell.", "The values leave out spin–orbit coupling.", "The remaining notes are on the crystal's structure and ground state.", "In our tests on oxides, the gap in r²SCAN with a U missed measured ones by 0.5 eV on average, and was about as often too wide as too narrow.", "r²SCAN+U can choose the wrong magnetic order, or give one to a crystal that really has none."], "structure": {"cell": {"a": 5.092, "c": 8.917}, "sites": [["Co", "2b", 0, 0, 0], ["Pd", "2c", "1/3", "2/3", 0.25], ["Te", "2d", "2/3", "1/3", 0.25], ["O", "12i", 0.0085, 0.3541, 0.6314]], "relaxed_in": "r²SCAN+U (U = 2.3 eV on Co)", "starting_structure": "a calculated one from the Alexandria database"}, "values": {"conductivity_W_per_m_K": 6.4, "conductivity_by_axis_W_per_m_K": {"a": 7.6, "b": 7.6, "c": 4.0}, "isotopically_pure_conductivity_W_per_m_K": 6.4, "conductivity_in_100_nm_grains_W_per_m_K": 4.7, "conductivity_by_axis_within_one_100_nm_grain_W_per_m_K": {"a": 5.5, "b": 5.5, "c": 3.1}, "frequency_below_which_heat_is_carried_in_100_nm_grains_cm-1": {"50%": 100, "90%": 249}, "percent_of_heat_by_the_lowest_three_branches_in_100_nm_grains": 53, "lattice_thermal_diffusivity_mm2_per_s": 1.9, "isochoric_heat_capacity_MJ_per_m3_K": 3.4, "heat_carriers": {"median_free_path_nm": 21, "median_speed_km_per_s": 3.2, "median_lifetime_ps": 6.1, "percent_of_heat_capacity_that_carries_half_the_heat": 1.0}, "frequency_below_which_heat_is_carried_cm-1": {"50%": 81, "90%": 210}, "percent_of_heat_by_frequency_cm-1": {"0 to 50": 19, "50 to 100": 40, "100 to 150": 23, "150 to 200": 6, "200 to 250": 4, "250 to 300": 3, "over 300": 5}, "percent_of_heat_by_branch": {"1": 14, "2": 29, "3": 20, "4": 8, "5": 8, "6": 4, "7 to 54": 17}, "modes_that_carry_the_most_heat": [{"branch": 2, "at": "q = (1/9, 0, 0)", "equivalent_wavevectors": 6, "frequency_cm-1": 32, "speed_km_per_s": 3.8, "lifetime_ps": 65, "percent_of_heat": 8.8}, {"branch": 3, "at": "q = (1/9, 0, 0)", "equivalent_wavevectors": 6, "frequency_cm-1": 58, "speed_km_per_s": 6.8, "lifetime_ps": 18, "percent_of_heat": 7.8}, {"branch": 3, "at": "q = (1/9, 0, 1/5)", "equivalent_wavevectors": 12, "frequency_cm-1": 67, "speed_km_per_s": 6.2, "lifetime_ps": 7.1, "percent_of_heat": 4.3}, {"branch": 1, "at": "q = (1/9, 0, 1/5)", "equivalent_wavevectors": 12, "frequency_cm-1": 36, "speed_km_per_s": 3.2, "lifetime_ps": 23, "percent_of_heat": 3.7}, {"branch": 3, "at": "q = (0, 0, 1/5)", "equivalent_wavevectors": 2, "frequency_cm-1": 37, "speed_km_per_s": 4.9, "lifetime_ps": 39, "percent_of_heat": 2.8}, {"branch": 2, "at": "q = (1/9, 1/9, 0)", "equivalent_wavevectors": 6, "frequency_cm-1": 55, "speed_km_per_s": 3.8, "lifetime_ps": 21, "percent_of_heat": 2.1}, {"branch": 5, "at": "q = (2/9, 0, 1/5)", "equivalent_wavevectors": 12, "frequency_cm-1": 117, "speed_km_per_s": 5.8, "lifetime_ps": 4.7, "percent_of_heat": 2.0}, {"branch": 2, "at": "q = (1/9, 0, 1/5)", "equivalent_wavevectors": 12, "frequency_cm-1": 38, "speed_km_per_s": 3.6, "lifetime_ps": 8.9, "percent_of_heat": 1.9}], "heat_capacity_weighted_anharmonic_linewidth_percent_of_frequency": 1.7, "cubic_forces_at_classical_thermal_displacements_percent_of_harmonic": 17, "four_phonon_percent_of_heat_carrying_phonons_scattering": 10, "tunnelling_percent_of_conductivity": 7}, "ground_state": {"method": "r²SCAN+U", "program": "dft", "energy_above_hull_meV_per_atom": 0, "magnetic_order": "antiferromagnetic"}, "notes_on_the_results": {"notes": ["The conductivity would be 12% higher without four-phonon scattering, and 1% higher in the relaxation-time approximation.", "Our own correction for the longest sound waves, which phono3py's mesh samples poorly, gives 13% of the conductivity.", "The grains' walls are taken to scatter every phonon. The conductivity in grains includes 0.43 W/(m K) of tunnelling, which was calculated again with the walls' scattering added to the modes' widths. The values by axis within one grain include tunnelling.", "Tunnelling isn't calculated again for the mean values without four-phonon scattering and with one isotope of each element, but is held at 0.43 W/(m K).", "By the fitted force constants, the lowest optical mode at Γ is 83 cm⁻¹, moving the atoms mostly perpendicular to c, with 39% of its kinetic energy on Te, 35% on Pd and 26% on O; and the lowest mode of the waves that double the cell, at A, is 54 cm⁻¹, moving the atoms mostly perpendicular to c, with 35% of its kinetic energy on Te, 29% on Pd, 25% on O and 11% on Co. A mode can be low because its atoms are heavy, so these shares needn't show which atom is held most loosely.", "A separate calculation of its harmonic spectrum, by frozen waves, found no imaginary mode at its own wavevectors."]}, "run_times": {"this_property": ["Drawing of randomly displaced supercells: 2 s on 4 vCPUs (Intel Xeon).", "r²SCAN+U single point, 82 runs (spin-polarised): from 23 s (54 atoms, 2×2×2 k-mesh) to 2.3 min (90 atoms, 18 k-points) on 16 vCPUs (AMD EPYC), summing to 72 min.", "PBEsol+U single point, 4 runs (18 atoms, 48 k-points, spin-polarised): from 6 s (light settings) to 11 s on 4 vCPUs, summing to 31 s.", "PBEsol+U single point (18 atoms, 320 k-points, spin-polarised): 14 s on 16 vCPUs (AMD EPYC).", "PBEsol+U search for the lowest filling of the orbitals, 2 runs (18 atoms, 18 k-points, spin-polarised, light settings): 5 to 26 s each on 4 vCPUs.", "PBEsol+U relaxation (18 atoms, 48 k-points, spin-polarised, 6 steps): 10 s on 16 vCPUs (AMD EPYC).", "PBEsol+U single point with band energies, 3 runs (18 atoms, 320 k-points, spin-polarised): from 15 s (bands at 72 k-points) to 26 s (bands at 105 k-points) on 16 vCPUs (AMD EPYC), summing to 59 s.", "PBEsol+U DFPT permittivity and Born charges with their ground state (18 atoms, 75 k-points, further k-points of its own for the field's response, spin-polarised): 38 s on 16 vCPUs (AMD EPYC).", "phono3py and FourPhonon, phonon Boltzmann transport with three-phonon scattering and randomly sampled four-phonon processes, after a fit of force constants to given forces (18 atoms, 405 three-phonon q-points): 7.0 min on 16 vCPUs (AMD EPYC).", "Together these used 22 vCPU-hours."]}}